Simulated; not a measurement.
{"formula": "NbVGaC", "space_group": "P-3m1", "property": "electric field gradients and quadrupole couplings", "method": {"name": "r²SCAN", "program": "dft", "known_error": "In our tests on 74 crystals, 83 quadrupole couplings of various elements lay typically 10% from the measured ones, and within 25% four times in five, though small ones can be far off."}, "notes": ["The gradients are for atoms at rest. Vzz is the tensor's principal value of largest size. A coupling is the size of eQVzz/h, for the isotope's tabulated quadrupole moment Q (Stone, IAEA, INDC(NDS)-0833, 2021). A site's number counts its element's sites in the structure's order."], "caution": "Some of these results are doubtful; see the notes after them.", "values": {"sites": {"Nb": {"Vzz_1e21_V_per_m2": 4.57, "asymmetry": 0.0, "isotope": "93Nb", "quadrupole_coupling_size_MHz": 35.4, "highest_NQR_line_MHz": 5.9}, "V": {"Vzz_1e21_V_per_m2": 0.53, "asymmetry": 0.0, "isotope": "51V", "quadrupole_coupling_size_MHz": 0.669, "highest_NQR_line_MHz": 0.143}, "Ga": {"Vzz_1e21_V_per_m2": -13.3, "asymmetry": 0.0, "Vzz_axis": "along c", "isotope": "69Ga", "quadrupole_coupling_size_MHz": 54.9, "highest_NQR_line_MHz": 27.4}, "C1": {"Vzz_1e21_V_per_m2": 0.27, "asymmetry": 0.0}, "C2": {"Vzz_1e21_V_per_m2": 0.04}}}, "structure": {"cell": {"a": 3.048, "c": 13.109}, "sites": [["Nb", "2d", "1/3", "2/3", 0.0963], ["V", "2d", "1/3", "2/3", 0.4212], ["Ga", "2d", "1/3", "2/3", 0.7351], ["C", "1a", 0, 0, 0], ["C", "1b", 0, 0, 0.5]], "relaxed_in": "r²SCAN", "starting_structure": "a calculated one, made by putting other elements into a structure from the Materials Project or the Crystallography Open Database and relaxing it with the learned potential PET-OMat"}, "ground_state": {"method": "r²SCAN", "program": "dft", "energy_above_hull_meV_per_atom": 35, "magnetic_order": "none"}, "notes_on_the_results": {"notes": ["By Löwdin's projections, Ga's p orbital along the axis of Vzz holds 0.99 electrons, and the two across it 0.65 each on average. These counts move charge from anions to cations, so they compare only between sites with like neighbours, and to about 0.03 electron. In our tests such counts followed large changes of a gradient, but not always those of about 10%.", "At Nb, V, C1 and C2, a coarser mesh of k-points may change the gradient by up to a quarter, or by 0.04 × 10²¹ V/m² where it is small.", "At C2 the asymmetry comes out as 0.00. Only Vzz is given as a value, and it shows only that the gradient is near zero, since in a metal so small a one may be mostly the k-mesh's noise."]}, "run_times": {"this_property": ["r²SCAN single point with electric field gradients (8 atoms, 4,500 k-points): 14 s on 16 vCPUs (AMD EPYC).", "r²SCAN single point with electric field gradients (8 atoms, 1,764 k-points): 30 s on 4 vCPUs (AMD EPYC).", "r²SCAN single point (8 atoms, 972 k-points): 19 s on 4 vCPUs (AMD EPYC).", "Together these used 7.0 vCPU-minutes."]}}